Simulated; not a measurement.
{"formula": "Ni3Al", "space_group": "Pm-3m", "property": "Bader charges", "method": {"name": "r²SCAN, with Bader's analysis of the density", "program": "our DFT code", "known_error": "In our tests on over 100 crystals, our DFT code's and VASP's mean charges of an element differed by 0.01 e in the median, and by about 0.3 e at most, in perchlorates, where our DFT code's match a calculation with all the electrons."}, "notes": ["A Bader charge is not an oxidation state: in a salt it's usually smaller, and in an alloy it also counts how the atoms share the space.", "Our own script averages the atoms' charges, and gives any maximum of the density on a bond between two like atoms of a non-metal or metalloid to those atoms.", "Electrons between the atoms, as in an electride, count as an atom's unless the density has a maximum there.", "The remaining notes are on the crystal's structure and ground state.", "r²SCAN can give a metal moments that are too large, or that the real one lacks, and can choose the wrong order."], "values": {"mean_charges_e": {"Ni": -0.68, "Al": 2.05}, "mean_basin_volumes_Å3": {"Ni": 13.0, "Al": 5.0}}, "structure": {"cell": {"a": 3.526}, "sites": [["Ni", "3c", 0, 0.5, 0.5], ["Al", "1a", 0, 0, 0]], "relaxed_in": "r²SCAN", "starting_structure": "a calculated one from the Materials Project"}, "ground_state": {"method": "r²SCAN", "program": "our DFT code", "energy_above_hull_meV_per_atom": 0, "magnetic_order": "ferromagnetic"}, "run_times": {"this_property": ["Our DFT code, r²SCAN single point with Bader charges (4 atoms, 4,394 k-points, spin-polarised): 19 s on 4 vCPUs (AMD EPYC)."]}}